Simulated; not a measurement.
{"material": "amorphous Ta₅₅Zr₃₁Ti₁₄ oxide", "family": "optical oxide films and glasses", "design": {"base": "Ta", "second": "Zr", "second_percent": 31, "third": "Ti", "third_percent": 14, "fourth": null, "fourth_percent": 0}, "nominal_atomic_percent": {"O": 69.47, "Ta": 16.79, "Ti": 4.27, "Zr": 9.47}, "method": "One cell of this glass, which learned potentials quenched from the melt and DFT then relaxed. One cell's values scatter about the glass's. Springs kept the hot anions from pairing. So fast a quench leaves more disorder than a real glass has, and the composition may really crystallise or unmix. VASP then calculated the cells in r²SCAN+rVV10 at one k-point, without spin. A cell counts as relaxed if no force is over 0.15 eV/Å. A learned potential proposes how the ions follow a strain or a field, and directions in which it slides are pinned. That can leave one cell's modulus a fifth too high. The moduli are Voigt's averages, an upper bound. Neighbours are counted within 1.32 times the cation's usual distance to its three nearest anions, and their means are over the cations. The mean bond length averages each kind of bond's median. The formation energy is from the elements' crystals and molecules, whose runs had their own cutoff and k-meshes, with no correction. The electrons' responses are plain r²SCAN's. The spectrum is of independent electrons on a finer mesh, with the empty bands raised by HSE06's shift. Tauc's line is fitted where α is 30,000 to 200,000 per cm, and no gap is given where it ends well below the cells' lowest transitions. The index is at 633 nm, from ε∞ in a finite field, with that spectrum's dispersion.", "check_against_measurements": {"summary": "Against measurements on dense films and bulk glasses of oxides and oxynitrides, this method's mean error, and its root-mean-square error in a change, were: density 1% low and 5% (45 cases); Young's modulus 18% low and 21% (29 cases); index 1% high and 3% (34 cases); dielectric constant κ 3% low and 37% (76 cases); Tauc gap 13% low and 23% (31 cases, and 1 with no value). Over amorphous materials of all sorts, they were 1% high and 2% for 50 bond lengths, and 1% high and 13% for 53 coordination numbers. No formation energy or thermal conductivity was compared.", "properties": {"density": {"bar": "met", "least_change_taken_as_resolved": "12%"}, "Young's modulus": {"bar": "missed, with an error in a change of 21% (23% among films), against a bar of 11% and 64% for predicting no change", "least_change_taken_as_resolved": "26%"}, "refractive index": {"bar": "missed, with an error in a change of 4.1% among films, against a bar of 3.5% and 19% for predicting no change", "least_change_taken_as_resolved": "7%"}, "dielectric constant κ": {"bar": "missed, with an error in a change of 37% (45% among films), against a bar of 15% and 90% for predicting no change", "least_change_taken_as_resolved": "57%"}, "Tauc gap": {"bar": "missed, with an error in a change of 23%, against a bar of 9% and 39% for predicting no change", "least_change_taken_as_resolved": "26%"}, "mean bond length": {"bar": "missed, with an error in a change of 2.7% among films, against a bar of 2% and 22% for predicting no change", "least_change_taken_as_resolved": "4%"}, "mean coordination number": {"bar": "missed, with an error in a change of 13% (15% among films), against a bar of 10% and 69% for predicting no change", "least_change_taken_as_resolved": "17%"}}}, "known_limit": "In the comparison with measurements, five of nine films with much La or Zr had a calculated κ of 1.6 to 1.8 times the measured one, though two of LaLuO₃ had a third too little. So a rise in κ that comes from adding either may not be real.", "atoms_in_the_cell": {"O": 71, "Ta": 18, "Ti": 4, "Zr": 9}, "density_g_per_cm3": 6.739, "youngs_modulus_gpa": 105.454, "mean_coordination": 5.903, "mean_bond_length_angstrom": 2.013, "formation_energy_ev_per_atom": -3.225, "static_dielectric_constant": 22.28, "refractive_index": 2.164, "tauc_gap_ev": 4.487, "bulk_modulus_gpa": 85.055, "shear_modulus_gpa": 40.768, "electronic_dielectric_constant": 4.493, "hse06_gap_between_levels_at_gamma_ev": 4.556, "failures": [], "structure_from_the_learned_potential": {"cubic_cell_side_angstrom": 11.053, "positions_angstrom": {"O": [[2.305, 0.116, 7.881], [10.001, 9.479, 7.502], [1.045, 1.854, 2.603], [0.074, 10.749, 1.677], [1.132, 4.797, 9.892], [5.87, 2.905, 7.469], [1.24, 4.856, 3.961], [3.891, 9.218, 9.162], [5.832, 0.97, 2.761], [2.943, 9.481, 4.06], [4.406, 5.675, 1.515], [8.429, 1.036, 0.772], [2.817, 0.043, 2.142], [6.025, 6.788, 10.578], [11.03, 1.797, 0.31], [2.05, 2.53, 6.204], [3.896, 8.2, 0.501], [0.05, 0.522, 6.708], [8.225, 10.794, 5.621], [10.082, 5.657, 2.022], [3.531, 6.648, 4.0], [3.446, 1.206, 4.565], [1.096, 7.477, 3.325], [5.768, 10.774, 4.883], [2.787, 4.376, 8.009], [5.496, 0.748, 9.88], [7.809, 5.002, 6.989], [8.717, 6.984, 8.402], [0.042, 6.848, 8.027], [2.497, 10.839, 10.575], [4.713, 8.495, 5.99], [6.542, 9.702, 0.151], [1.41, 8.678, 0.977], [0.987, 2.411, 8.688], [9.524, 0.523, 9.198], [7.41, 10.807, 8.029], [4.627, 3.487, 5.396], [5.089, 9.411, 2.512], [7.895, 9.971, 3.175], [9.596, 4.353, 10.691], [1.728, 8.998, 6.292], [7.536, 2.471, 4.658], [6.31, 8.31, 8.154], [10.562, 7.123, 10.629], [9.157, 7.464, 3.378], [2.48, 6.588, 6.54], [1.557, 5.527, 1.328], [5.368, 5.774, 7.079], [7.298, 4.835, 1.306], [3.767, 2.094, 8.705], [2.408, 7.053, 9.48], [6.744, 4.557, 9.591], [9.293, 3.078, 2.205], [10.939, 2.716, 4.904], [10.507, 6.961, 5.443], [10.732, 9.641, 4.197], [0.804, 9.182, 9.21], [2.614, 2.509, 0.15], [0.076, 4.511, 7.125], [9.245, 1.03, 3.529], [6.609, 5.28, 4.395], [3.284, 3.706, 2.968], [7.541, 2.127, 9.645], [8.856, 9.287, 10.115], [6.014, 3.015, 0.384], [6.762, 7.308, 2.163], [9.333, 4.861, 4.427], [9.355, 2.246, 7.033], [4.322, 4.178, 10.072], [4.828, 0.12, 7.247], [7.812, 8.275, 5.726]], "Ta": [[1.742, 5.953, 8.126], [6.134, 4.478, 6.042], [5.603, 5.004, 0.21], [8.955, 9.054, 4.404], [2.423, 8.722, 10.48], [0.226, 2.576, 6.968], [9.199, 0.358, 7.42], [3.133, 7.98, 5.347], [2.884, 5.461, 2.659], [10.013, 8.312, 9.131], [7.286, 0.63, 3.992], [4.326, 10.937, 3.361], [10.888, 6.16, 3.757], [1.66, 1.097, 0.816], [5.659, 2.723, 9.403], [5.697, 8.377, 1.041], [10.956, 5.472, 0.246], [3.914, 11.028, 8.934]], "Ti": [[2.352, 3.367, 9.49], [9.995, 1.143, 1.753], [9.281, 2.934, 4.054], [0.95, 10.051, 7.442]], "Zr": [[7.651, 0.012, 10.113], [1.902, 2.737, 4.111], [1.217, 9.486, 2.842], [9.647, 5.86, 6.838], [6.724, 6.448, 8.508], [6.432, 9.551, 6.631], [8.135, 3.137, 0.307], [4.028, 1.973, 6.515], [7.85, 5.876, 2.948]]}}, "structure_relaxed_by_dft": {"cubic_cell_side_angstrom": 11.003, "positions_angstrom": {"O": [[2.357, 0.137, 7.742], [9.938, 9.459, 7.427], [0.992, 1.833, 2.622], [0.081, 10.708, 1.595], [1.115, 4.776, 9.818], [5.869, 2.824, 7.426], [1.238, 4.867, 3.957], [3.852, 9.151, 9.138], [5.851, 0.981, 2.762], [2.981, 9.449, 4.018], [4.369, 5.679, 1.484], [8.383, 1.007, 0.858], [2.795, 0.068, 2.097], [5.99, 6.751, 10.513], [10.918, 1.9, 0.38], [2.049, 2.546, 6.185], [3.816, 8.14, 0.512], [0.046, 0.561, 6.688], [8.185, 10.712, 5.647], [10.048, 5.645, 2.023], [3.642, 6.602, 3.982], [3.388, 1.175, 4.537], [1.235, 7.441, 3.37], [5.722, 10.708, 4.855], [2.795, 4.36, 7.961], [5.461, 0.732, 9.866], [7.781, 4.956, 6.949], [8.649, 6.967, 8.333], [0.019, 6.885, 7.898], [2.429, 10.807, 10.491], [4.678, 8.451, 5.989], [6.48, 9.605, 0.097], [1.34, 8.609, 0.963], [0.992, 2.396, 8.676], [9.516, 0.525, 9.196], [7.387, 10.732, 8.048], [4.598, 3.401, 5.351], [5.076, 9.395, 2.449], [7.934, 9.894, 3.251], [9.533, 4.337, 10.634], [1.695, 8.949, 6.22], [7.49, 2.443, 4.74], [6.236, 8.248, 8.134], [10.513, 7.082, 10.537], [9.136, 7.476, 3.276], [2.424, 6.518, 6.435], [1.545, 5.514, 1.308], [5.342, 5.683, 6.98], [7.286, 4.846, 1.248], [3.75, 2.067, 8.677], [2.346, 7.014, 9.384], [6.684, 4.521, 9.522], [9.165, 3.14, 2.296], [10.898, 2.743, 4.913], [10.381, 7.149, 5.352], [10.746, 9.654, 4.166], [0.784, 9.167, 9.129], [2.577, 2.524, 0.174], [0.091, 4.554, 7.088], [9.234, 1.065, 3.593], [6.641, 5.162, 4.327], [3.265, 3.697, 2.938], [7.526, 2.1, 9.628], [8.838, 9.248, 10.11], [5.994, 2.998, 0.396], [6.689, 7.255, 2.178], [9.375, 4.93, 4.512], [9.307, 2.28, 7.039], [4.289, 4.128, 10.02], [4.856, 0.077, 7.256], [7.784, 8.157, 5.746]], "Ta": [[1.678, 5.897, 8.018], [6.132, 4.362, 5.967], [5.575, 4.971, 0.217], [9.008, 8.953, 4.499], [2.357, 8.655, 10.402], [0.233, 2.586, 6.96], [9.145, 0.384, 7.422], [3.124, 7.924, 5.286], [2.863, 5.465, 2.662], [9.947, 8.276, 9.058], [7.279, 0.59, 4.0], [4.327, 10.893, 3.321], [10.846, 6.19, 3.731], [1.606, 1.107, 0.802], [5.641, 2.692, 9.357], [5.637, 8.28, 0.997], [10.913, 5.436, 0.222], [3.885, 10.966, 8.931]], "Ti": [[2.379, 3.37, 9.452], [9.967, 1.123, 1.818], [9.215, 2.946, 4.12], [0.963, 10.023, 7.375]], "Zr": [[7.632, 10.988, 10.118], [1.903, 2.743, 4.104], [1.251, 9.458, 2.814], [9.567, 5.898, 6.722], [6.661, 6.373, 8.421], [6.39, 9.492, 6.637], [8.116, 3.103, 0.341], [4.0, 1.874, 6.476], [7.846, 5.864, 2.897]]}}, "run_times": ["melt and quench on the learned potential PET-MAD-S 1.6 (with VASP's single points, to correct its pressure), 6 runs (98 to 102 atoms): 5,520 to 7,602 s each on 4 vCPUs (AMD EPYC).", "r²SCAN+rVV10 relaxation in VASP, 6 runs (98 to 102 atoms): 397 to 1,323 s each on 16 vCPUs (AMD EPYC, Intel Xeon).", "r²SCAN response to a field in VASP, 4 runs (98 to 102 atoms): 1,607 to 2,631 s each on 16 vCPUs (AMD EPYC).", "r²SCAN+rVV10 force constants in VASP, 4 runs (98 to 102 atoms): 712 to 966 s each on 16 vCPUs (AMD EPYC, Intel Xeon).", "r²SCAN+rVV10 elastic constants in VASP, 5 runs (98 to 102 atoms): 1,263 to 1,555 s each on 16 vCPUs (AMD EPYC, Intel Xeon).", "HSE06 levels in VASP, 4 runs (98 to 102 atoms): 168 to 308 s each on 16 vCPUs (AMD EPYC, Intel Xeon).", "r²SCAN optical spectrum in VASP, 4 runs (98 to 102 atoms): 685 to 1,333 s each on 16 vCPUs (AMD EPYC, Intel Xeon).", "r²SCAN+rVV10 elastic constants in VASP, with no result: 1,110 s on 16 vCPUs (AMD EPYC)."]}